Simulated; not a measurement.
{"formula": "SrCl2", "space_group": "Fm-3m", "property": "the elastic constants, and the bulk, shear and Young's moduli", "method": {"name": "small strains, starting from the crystal as relaxed in rev-vdW-DF2", "program": "VASP 6.6.1", "run_in": "rev-vdW-DF2", "as_run": ["VASP strained the relaxed crystal, in rev-vdW-DF2."], "in_general": "The cell is strained slightly along each independent direction, its atoms are relaxed, and the elastic constants are read from the stresses, in the ground state's own method and magnetic order. The moduli are Hill's means for a dense polycrystal at 0 K. They say how a perfect crystal gives at first, and nothing of when it yields or breaks. Our DFT code, VASP or ABINIT gives the forces and stresses, and our own scripts fit the constants to them. Outside our DFT code they also relax the atoms, and they correct VASP's stress for its cutoff."}, "notes": ["VASP strained the relaxed crystal, in rev-vdW-DF2."], "values": {"bulk_modulus_in_GPa": 38, "shear_modulus_in_GPa": 15, "Young's_modulus_in_GPa": 39}, "structure": {"cell": {"a": 6.959}, "sites": [["Sr", "4a", 0, 0, 0], ["Cl", "8c", 0.25, 0.25, 0.25]], "relaxed_in": "rev-vdW-DF2", "starting_structure": "a measured one from the Crystallography Open Database"}, "notes_on_the_results": {"notes": ["Elastic constants in GPa (atoms relaxed under strains of about 1%): C₁₁ = 73.0, C₁₂ = 19.9, C₄₄ = 9.4.", "A polycrystal, by Hill's mean: bulk modulus 37.6 GPa, shear modulus 14.5 GPa, Young's modulus 38.6 GPa, Poisson's ratio 0.33."]}, "run_times": {"this_calculation": ["The learned potential PET-OMat, finite-difference Hessian to precondition DFT's relaxation, 2 runs (3 atoms): 8 s each on 4 vCPUs (AMD EPYC).", "VASP, rev-vdW-DF2 relaxation in a fixed cell for the elastic constants, 2 runs (3 atoms, 6×6×6 k-mesh, 2 steps): 35 to 50 s each on 16 vCPUs (AMD EPYC).", "Together these used 24 vCPU-minutes."]}}